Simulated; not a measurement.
{"property": "core-level binding energies and their shifts (XPS)", "surface": "bare InP(110)", "species": "O3 (ozone), after a reaction on the surface. It is split into 3 × O (bonded to the surface's In and P). Within the adsorbate 2 O–O bonds opened.", "structure_from": "r²SCAN+rVV10 in our DFT code relaxed it, after a search with a learned potential. That search was for the whole adsorbate and met this product on the way, so other products may lie lower, and the barrier to it wasn't calculated. In that functional it lies at -9.93 eV from the clean slab and the free adsorbate.", "series": ["Core levels of the products of the adsorption of oxidants on bare InP(110), changing the oxidant", "Core levels of the products of the adsorption of O3 on the bare (110) faces of zinc-blende semiconductors, changing the compound"], "slab": "The slab was cut from the bulk crystal, with 5 atomic layers and a bare, relaxed back. The lowest 2 are held. Here its cell has 30 In, 30 P and 3 O in all, on 1.47 nm², which makes 0.68 of the added species per nm².", "definition": "A binding energy is the energy that takes one electron out of that atom's core shell, with the other electrons relaxed and the nuclei held, as in the main line of an X-ray photoelectron spectrum (XPS). It counts from the clean face's vacuum level, with the substrate's own lines held where they are on the clean face, as spectra are aligned in practice. A measured spectrum counts from the sample's Fermi level, and so lies several eV lower, so it's the distances between the lines here, the substrate's included, that compare with one. A shift is this line less the other, so that a positive one is a higher binding energy. Its initial-state part is the change in the depth of the shell's Kohn–Sham level without a hole, and its final-state part is the rest, which is negative where the hole is better screened. Satellites, multiplets and vibrations are left out.", "method": "Plane-wave PAW DFT in VASP 6.6.1, in r²SCAN, HSE06 and PBEsol, all on that one structure, with a cutoff of 450 eV, real-space projectors, Gaussian smearing of 0.05 eV, a shifted 2×2 mesh, and the Coulomb kernel cut off across the vacuum. The PAW files are In_d, P_GW and O. Each energy is the difference of two self-consistent total energies, with and without the hole (ΔSCF). The hole is spherical and has no spin, and the rest of the core is frozen. The runs have no spin. The electron leaves the slab. Our own classical correction turns the thin slab, with a hole in every cell, into a thick solid with one hole. It treats the hole as a charge in a layered dielectric (after Komsa and Pasquarello, Phys. Rev. Lett. 110, 095505, 2013), whose permittivity is the slab's own answer to a field in r²SCAN. With a hole the bands' fillings are held, with few or no empty bands, so VASP's warnings of too few bands and of their order are expected. The energy is minimised until a step gains under 3 meV, or for at most 16 steps (twice, if those still gain over 30), in PBEsol from the ground state's orbitals, and then in each other functional from the last one's. That aims at the state which grows out of the ground state, though where the hole pulls an empty level down, electrons can drift into it. HSE06 took one point of that mesh, plus r²SCAN's change from there to the whole mesh. Charges are Bader's, from critic2, and count the hole's own. They're only a rough guide to a shift, since a hole makes its atom's basin swell, and the border between two atoms of one element moves easily. So a species' gain of Bader electrons overstates what the hole draws from the slab, most of all where its atom is bonded to the surface. A bond here is a distance within about 0.4 Å of the sum of two covalent radii.", "scale": "The calculation gives only differences, so each functional is made to match one measured line of each element, which no shift depends on: O 1s at 539.9 eV in H2O gas (as given by Ozaki et al., 2016); P 2p3/2 at 137.04 eV in PH3 gas (our estimate from the 136.87 eV of Perry et al., 1974, on a later calibration); In 3d5/2 at 443.9 eV from the Fermi level in indium (as given by the X-Ray Data Booklet), with HSE06 made to match r²SCAN on InMe3 gas instead. ", "known_errors": "Our lab check was on bare and ended faces of Si, Ge, diamond and SiC, small organic molecules on Si and Ge, and bare III–V faces. r²SCAN missed 31 measured shifts between two lines of one element in one sample by 0.12 eV on average, or 25% of their mean size (HSE06 by 0.12 eV and PBEsol by 0.14 eV), and by 0.6 at most, and had the right sign in 24 of the 25 of 0.2 eV or more. It missed 6 distances between lines of unlike elements by 0.17 eV on average, or 0.06% (HSE06 by 0.16 eV and PBEsol by 0.24 eV), and by 0.3 at most. In a change of those from one species or surface to another it missed by 0.23 eV, or 25% of the changes' mean size. That met our own marks. It had no case like this one, with such a species on this sort of substrate, so these values' errors may be larger. The scale of In is set in a metallic crystal, and carries over to other materials less well. On such scales r²SCAN's binding energies of gases were off from measurements by -0.1 to +0.1 eV for Sn, -1.2 to -0.3 eV for Ti, -1.1 to -0.3 eV for Cr, +0.3 to +0.4 eV for Fe and +0.2 to +0.9 eV for Co (at most 0.3%), and no other element was tested. A distance between such a line and another element's has that error too, and shifts between like compounds should be surer. On the molecules by which we chose the PAW files, r²SCAN's shifts differed on average from those of all-electron PySCF, whose whole core relaxes, by 0.03 eV for O (2%; 8 molecules; 0.05 eV in the final-state part alone), 0.25 eV for P (7%; 6 molecules; 0.10 eV in the final-state part alone) and 0.04 eV for In (2%; 3 molecules; 0.08 eV in the final-state part alone). In tests on a few insulators and semiconductors, a line moved by 0.03 eV on average and 0.16 at most with the holes twice as far apart, at the same coverage (21 holes, in PBEsol); by 0.03 eV on average and 0.10 at most with a thicker slab (9 holes, in PBEsol); by 0.01 eV on average and 0.08 at most with a finer k-mesh (15 holes, in PBEsol); by 0.03 eV on average and 0.13 at most with a cutoff of 600 eV and exact projectors (9 holes, in r²SCAN). Between our thin slabs of one compound, the distance of the substrate's own lines from each other varies by up to about 0.4 eV (0.7 in SrTiO₃). No shift of a surface species from a free molecule was checked against measurements, and such a one also has the error of the face's vacuum level. The lines are for this coverage, and include the field of the species in the other cells. In three PBEsol tests outside metals, a quarter of the coverage moved a line by 0.14 to 0.37 eV, or 14 to 27% of the species' change to the vacuum level. A line also depends on its structure: bonds 0.02 Å shorter moved one molecule's Hf 4f by 0.22 eV.", "substrate": {"about": "Its own lines are of a hole on one atom near the clean slab's middle, which is only 4 Å under its outermost atoms, moved by their initial-state shifts to the mean of that element's atoms there.", "binding_energy_eV": {"In 3d5/2": {"r²SCAN": 449.21, "HSE06": 449.18, "PBEsol": 449.12}, "P 2p3/2": {"r²SCAN": 133.32, "HSE06": 133.34, "PBEsol": 133.51}}, "electronic_permittivity_in_the_slab's_middle_in_r²SCAN": 9.7, "change_of_the_vacuum_level_from_the_clean_face's_in_r²SCAN_eV": 0.01}, "lines": [{"line": "O 1s", "atom": "O1", "which_is": "O, bonded to P and In of the surface", "atoms_like_it_with_itself": 2, "bond_lengths_ang": {"surface P": [1.54], "surface In": [2.17]}, "height_over_the_clean_face's_outermost_heavy_atom_ang": -0.4, "binding_energy_eV": {"r²SCAN": 535.58, "HSE06": 535.48, "PBEsol": 535.6}, "shifts": [{"from": "free O3's O bonded to O", "eV": {"r²SCAN": -6.17, "HSE06": -6.28, "PBEsol": -6.17}, "initial-state_part_in_r²SCAN_eV": -3.12, "final-state_part_in_r²SCAN_eV": -3.05}], "in_r²SCAN": {"bader_charge_without_and_with_the_hole_e": [-1.45, -0.86], "species'_gain_of_bader_electrons_with_the_hole": 0.38, "range_of_the_like_atoms'_initial-state_shifts_from_this_one_eV": [0.0, 0.29], "correction_for_the_hole's_images_already_included_eV": 1.93}}, {"line": "O 1s", "atom": "O2", "which_is": "O, bonded to P and 2 In of the surface", "atoms_like_it_with_itself": 1, "bond_lengths_ang": {"surface P": [1.58], "surface In": [2.21, 2.37]}, "height_over_the_clean_face's_outermost_heavy_atom_ang": -2.4, "binding_energy_eV": {"r²SCAN": 535.73, "HSE06": 535.63, "PBEsol": 535.75}, "shifts": [{"from": "free O3's O bonded to O", "eV": {"r²SCAN": -6.02, "HSE06": -6.13, "PBEsol": -6.02}, "initial-state_part_in_r²SCAN_eV": -2.76, "final-state_part_in_r²SCAN_eV": -3.26}], "in_r²SCAN": {"bader_charge_without_and_with_the_hole_e": [-1.48, -0.9], "species'_gain_of_bader_electrons_with_the_hole": 0.39, "correction_for_the_hole's_images_already_included_eV": 1.88}}, {"line": "P 2p3/2", "atom": "P3", "which_is": "surface P bonded to In, and to 3 O of the species", "atoms_like_it_with_itself": 1, "bond_lengths_ang": {"In": [2.52], "species O": [1.54, 1.56, 1.58]}, "height_over_the_clean_face's_outermost_heavy_atom_ang": -1.9, "binding_energy_eV": {"r²SCAN": 136.8, "HSE06": 136.82, "PBEsol": 136.59}, "shifts": [{"from": "the substrate's own line", "eV": {"r²SCAN": 3.47, "HSE06": 3.48, "PBEsol": 3.09}, "initial-state_part_in_r²SCAN_eV": 2.15, "final-state_part_in_r²SCAN_eV": 1.32}], "in_r²SCAN": {"bader_charge_without_and_with_the_hole_e": [2.56, 2.36], "correction_for_the_hole's_images_already_included_eV": 1.89}}, {"line": "In 3d5/2", "atom": "In4", "which_is": "surface In bonded to 2 P, and to 2 O of the species", "atoms_like_it_with_itself": 1, "bond_lengths_ang": {"P": [2.49, 2.5], "species O": [2.17, 2.37]}, "height_over_the_clean_face's_outermost_heavy_atom_ang": -0.2, "binding_energy_eV": {"r²SCAN": 449.61, "HSE06": 449.58, "PBEsol": 449.47}, "shifts": [{"from": "the substrate's own line", "eV": {"r²SCAN": 0.4, "HSE06": 0.4, "PBEsol": 0.35}, "initial-state_part_in_r²SCAN_eV": -0.04, "final-state_part_in_r²SCAN_eV": 0.44}], "in_r²SCAN": {"bader_charge_without_and_with_the_hole_e": [1.16, 1.36], "correction_for_the_hole's_images_already_included_eV": 1.95}}, {"line": "In 3d5/2", "atom": "In5", "which_is": "surface In bonded to 3 P, and to O of the species", "atoms_like_it_with_itself": 2, "bond_lengths_ang": {"P": [2.53, 2.53, 2.54], "species O": [2.11]}, "height_over_the_clean_face's_outermost_heavy_atom_ang": -2.3, "binding_energy_eV": {"r²SCAN": 449.27, "HSE06": 449.24, "PBEsol": 449.16}, "shifts": [{"from": "the substrate's own line", "eV": {"r²SCAN": 0.06, "HSE06": 0.06, "PBEsol": 0.05}, "initial-state_part_in_r²SCAN_eV": -0.13, "final-state_part_in_r²SCAN_eV": 0.19}], "in_r²SCAN": {"bader_charge_without_and_with_the_hole_e": [1.08, 1.26], "range_of_the_like_atoms'_initial-state_shifts_from_this_one_eV": [0.0, 0.23], "correction_for_the_hole's_images_already_included_eV": 1.88}}], "agreement_of_the_functionals": {"shifts_whose_sign_they_agree_on": 4, "shifts_whose_sign_they_disagree_on": 0, "other_shifts_within_0.1_eV_of_zero_in_one_or_more": 1, "their_mean_span": "0.13 eV, or 4% of the shifts' mean size"}, "clean_face's_top_atoms'_binding_energies_in_r²SCAN_eV": ["P bonded to 3 In, 0.0 Å deep: 133.15", "In bonded to 3 P, 0.7 Å deep: 449.51"], "structure": {"about": "In Å, with z along the outward normal. The atoms with lines are numbered, and the rest of the species and the slab's nearest atoms follow.", "cell_ang": [[12.486, 0.0, 0.0], [0.0, 11.772, 0.0], [0.0, 0.0, 19.0]], "atoms": ["O1 0.00 0.00 0.00", "O2 -0.87 1.28 -1.92", "P3 -0.48 -0.18 -1.45", "In4 -0.23 2.15 0.19", "In5 2.17 -1.86 -1.87", "O 0.64 -0.53 -2.47", "In -0.21 1.50 -4.02", "P 2.00 3.21 0.50", "P -2.44 3.24 0.57", "In -2.40 -1.78 -1.68", "P 1.95 -3.15 -4.04", "P 4.02 -0.14 -1.83", "P 1.89 -2.94 0.41", "P -2.35 2.90 -3.99", "In -2.32 4.26 -1.79", "In 3.98 -4.21 -0.17"]}, "run_times": ["the ground state of a slab in VASP, in PBEsol and then r²SCAN, with its answer to a field (63 atoms): 1,061 s on 16 vCPUs (AMD EPYC).", "the ground state of a slab in VASP, in PBEsol and then r²SCAN and then HSE06 (63 atoms): 977 s on 16 vCPUs (Intel Xeon).", "a core hole of a slab in VASP, in PBEsol and then r²SCAN, 5 runs (63 atoms): 309 to 465 s each on 16 vCPUs (AMD EPYC, Intel Xeon).", "a core hole of a slab in VASP, in PBEsol and then r²SCAN and then HSE06, 5 runs (63 atoms): 735 to 1,146 s each on 16 vCPUs (AMD EPYC, Intel Xeon)."]}